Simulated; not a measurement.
{"formula": "Cu2(OH)3Cl", "space_group": "P2_1/c", "property": "orbital make-up of the electronic states", "method": {"name": "r²SCAN+U (U = 3 eV on Cu), with Löwdin's projections of the states", "program": "our DFT code", "known_error": "In our tests on eleven compounds of Cr to Ni, VASP's U, which acts on other orbitals than our DFT code's, gave the d states 1 to 9 points more of the valence edge, in one made the lowest empty state another band's, and moved the d states' centre up by up to 0.4 eV and the anion's p down by up to 0.6 in the five where those were compared, while another choice of orbitals often changes a share by 10 to 60% of itself."}, "notes": ["Our DFT code projects the states on free atoms' orbitals, made orthogonal by Löwdin's method, and our own script averages over energy, so counts and shares are approximate.", "A shell's centre is the mean energy of the middle 80% of its filled states, over all its element's atoms, and its marks are the means around their 10% and 90% points. Its count includes its share of the bonds, so a formally empty shell has one too.", "What a shell has below the lowest energy that is counted, as in the 2s bands of N, O and F, is left out, so its count can be short.", "Energies are from the valence-band top, and states are counted down to −12 eV. A shell may have gaps between its marks, so its centre is a mean and needn't be a level. Weight in a distant band can pull a mark far out, and the centre too.", "The U lowers the filled states of the shell that it acts on and raises the empty ones, so these figures depend on its size.", "The shares of the highest filled and the lowest empty state are means over any states that are degenerate with them. Those within 0.3 eV can differ, since a flatter band nearby can outweigh that state.", "The rest of the states lies in shells that aren't named, such as most elements' outer s, or in no orbital, as between the atoms. Most metals' empty p shells aren't projected on, so their neighbours' counts and shares take in part of that weight.", "The remaining notes are on the crystal's structure and ground state.", "In our tests on ten oxides and oxychlorides of divalent Cu, the gap in r²SCAN with a U missed measured ones by 0.4 eV on average, and was from 1.0 too narrow to 0.4 too wide.", "r²SCAN+U can choose the wrong magnetic order, or give one to a crystal that really has none."], "caution": "The crystal's structure or ground state is in some doubt; see the notes after the results.", "structure": {"cell": {"a": 6.155, "b": 6.852, "c": 10.05, "beta": 117.01}, "sites": [["Cu", "2a", 0, 0, 0], ["Cu", "2b", 0.5, 0, 0], ["Cu", "4e", 0.0098, 0.2338, 0.2521], ["O", "4e", 0.1445, 0.5201, 0.7246], ["O", "4e", 0.2173, 0.6772, 0.4607], ["O", "4e", 0.262, 0.2089, 0.9507], ["H", "4e", 0.2649, 0.7099, 0.0278], ["H", "4e", 0.3023, 0.1854, 0.5224], ["H", "4e", 0.3225, 0.5216, 0.77], ["Cl", "4e", 0.3079, 0.5066, 0.1911]], "relaxed_in": "r²SCAN+U (U = 3 eV on Cu)", "starting_structure": "a measured one from the Crystallography Open Database"}, "values": {"filled_shells": {"Cu 3d": {"electrons_per_atom": 9.2, "centre_eV": -3.39, "lower_mark_eV": -5.6, "upper_mark_eV": -1.6}, "O 2p": {"electrons_per_atom": 5.1, "centre_eV": -3.89, "lower_mark_eV": -7.1, "upper_mark_eV": -0.8}, "H 1s": {"electrons_per_atom": 0.3, "centre_eV": -6.27, "lower_mark_eV": -7.9, "upper_mark_eV": -2.8}, "Cl 3p": {"electrons_per_atom": 5.6, "centre_eV": -1.62, "lower_mark_eV": -3.6, "upper_mark_eV": -0.6}}, "shares_within_0.3_eV_of_the_valence_band_top_percent": {"O 2p": 62, "Cu 3d": 30, "Cl 3p": 6, "the rest": 2}, "shares_within_0.3_eV_of_the_conduction_band_bottom_percent": {"Cu 3d": 70, "O 2p": 24, "Cl 3p": 1, "the rest": 5}, "shares_of_the_highest_filled_state_percent": {"O 2p": 67, "Cu 3d": 29, "Cl 3p": 2, "the rest": 1}, "shares_of_the_lowest_empty_state_percent": {"Cu 3d": 72, "O 2p": 19, "Cl 3p": 1, "H 1s": 1, "the rest": 7}}, "ground_state": {"method": "r²SCAN+U", "program": "our DFT code", "energy_above_hull_meV_per_atom": 0, "magnetic_order": "antiferromagnetic", "kind_of_order_is_decided_in_this_method": false}, "notes_on_the_results": {"notes": ["The remaining notes are on the crystal's structure and ground state.", "The magnetic order is undecided, since the lowest states are too close to rank with confidence.", "The gap depends on the order: in r²SCAN+U and on the same k-points, another state, with a net moment of 0.5 μB per formula unit, has a gap that is 0.10 eV narrower.", "The electrons with a U may settle in several states, and this is the lowest that a search found in this cell."]}, "run_times": {"this_property": ["Our DFT code, r²SCAN+U single point with density of states (36 atoms, 48 k-points, 504-point k-mesh for the density of states, spin-polarised): 6.5 min on 16 vCPUs (Intel Xeon)."]}}